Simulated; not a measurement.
{"formula": "Ni2Sc2O7", "space_group": "Fd-3m", "property": "electric field gradients and quadrupole couplings", "method": {"name": "r²SCAN+U (U = 2.4 eV on Ni)", "program": "our DFT code", "known_error": "In our tests on 74 crystals, none a known magnet or with a U, 83 quadrupole couplings lay typically 10% from the measured ones, but small ones can be far off, and in four salts with nearly degenerate d orbitals Fe's Mössbauer splittings were mostly 1.6 to 3 times too large."}, "notes": ["The gradients are for atoms at rest. Vzz is the tensor's principal value of largest size. A coupling is the size of eQVzz/h, for the isotope's tabulated quadrupole moment Q (Stone, IAEA, INDC(NDS)-0833, 2021). A site's number counts its element's sites in the structure's order.", "The gradient at Ni is less sure than the known error says. In our repeats of gradients over 0.3 × 10²¹ V/m² that passed our other checks, our DFT code's and VASP's sizes differed by over a quarter at 17 of 48 sites of Ni and 12 of 44 of Ir, against 4% of all others.", "The remaining notes are on the crystal's structure and ground state.", "In a compound of low-spin Fe, Co or Ni without moments, the gap in r²SCAN+U can be too wide as well as too narrow."], "caution": "Some of these results are doubtful; see the notes after them.", "values": {"sites": {"Ni": {"Vzz_1e21_V_per_m2": 1.02, "asymmetry": 0.0, "isotope": "61Ni", "quadrupole_coupling_size_MHz": 4.0, "highest_NQR_line_MHz": 2.0}, "Sc": {"Vzz_1e21_V_per_m2": -4.78, "asymmetry": 0.0, "Vzz_axis": "along ⟨111⟩ (towards a neighbouring O)", "isotope": "45Sc", "quadrupole_coupling_size_MHz": 25.4, "highest_NQR_line_MHz": 5.44}, "O1": {"Vzz_1e21_V_per_m2": 0.0}, "O2": {"Vzz_1e21_V_per_m2": 11.0, "asymmetry": 0.98, "isotope": "17O", "quadrupole_coupling_size_MHz": 6.82, "highest_NQR_line_MHz": 1.81}}}, "structure": {"origin_choice": 2, "cell": {"a": 9.452}, "sites": [["Ni", "16c", 0, 0, 0], ["Sc", "16d", 0.5, 0.5, 0.5], ["O", "8b", 0.375, 0.375, 0.375], ["O", "48f", 0.3351, 0.125, 0.125]], "relaxed_in": "r²SCAN+U (U = 2.4 eV on Ni)", "starting_structure": "a guess, made by putting other elements into another crystal's structure, and relaxing or resizing it with learned potentials"}, "ground_state": {"method": "r²SCAN+U", "program": "our DFT code", "energy_above_hull_meV_per_atom": 43, "magnetic_order": "none"}, "notes_on_the_results": {"notes": ["Where the asymmetry is near 1, Vzz's sign and axis say little."]}, "run_times": {"this_property": ["Our DFT code, r²SCAN+U single point with electric field gradients (22 atoms, 6×6×6 k-mesh): 8 s on 4 vCPUs (AMD EPYC)."]}}